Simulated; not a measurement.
{"formula": "CaCuSi4O10", "space_group": "P4/ncc", "property": "band gap and magnetic moments under pressure", "method": {"name": "r²SCAN, from cells of slightly less and more volume with the shape and atoms relaxed, at 0 K", "program": "dft", "known_error": "In our tests of r²SCAN on nine mostly stiff crystals without moments, the gap's dE/d ln V was on average 1.0 eV from the measured one and its dE/dP 7 meV per GPa, though a soft crystal's error per GPa can be many times that, and those tests say nothing of a magnet's slopes."}, "notes": ["The remaining notes are on the crystal's structure and ground state.", "r²SCAN can choose the wrong magnetic order, or give one to a crystal that really has none."], "caution": "Some of these results are doubtful; see the notes after them.", "structure": {"origin_choice": 2, "cell": {"a": 7.306, "c": 15.155}, "sites": [["Ca", "4b", 0.75, 0.25, 0], ["Cu", "4c", 0.25, 0.25, 0.082], ["Si", "16g", 0.0022, 0.0731, 0.3531], ["O", "8f", 0.5391, 0.4609, 0.25], ["O", "16g", 0.003, 0.7072, 0.6258], ["O", "16g", 0.0068, 0.1486, 0.0816]], "relaxed_in": "r²SCAN", "starting_structure": "a measured one from the Crystallography Open Database"}, "values": {"gap_slope_with_pressure_meV_per_GPa": 8.4, "gap_slope_with_log_volume_eV": -0.88, "least_direct_gap_slope_with_log_volume_eV": -2.87, "log_moment_slope_with_log_volume": 0.03, "hydrostatic_bulk_modulus_GPa": 105}, "ground_state": {"method": "r²SCAN", "program": "dft", "energy_above_hull_meV_per_atom": 12, "band_gap_eV": 2.15, "magnetic_order": "ferromagnetic", "kind_of_order_is_decided_in_this_method": false}, "notes_on_the_results": {"notes": ["With 2% less and more volume (steps of 0.02 in ln V), and the shape and atoms relaxed, in the same magnetic order, the pressure changes by +2.23 and −1.97 GPa, which is a bulk modulus of 105 GPa. Each 1% of volume changes a by 0.20% and c by 0.59%.", "The r²SCAN gap changes by +17 meV when squeezed and by −18 meV when stretched, so dE/d ln V is −0.88 eV and dE/dP is 8.4 meV per GPa.", "The least direct gap changes by +57 meV when squeezed and by −58 meV when stretched, so its dE/d ln V is −2.87 eV and its dE/dP is 27.3 meV per GPa.", "The integral of the spin density's size, which is 0.07 μB per atom, changes by −0.06% when squeezed and by +0.05% when stretched, so d ln m/d ln V is 0.03. The net moment doesn't change.", "A slope of under 1 eV in the volume is within the method's error, so even its sign is unsure.", "The remaining notes are on the crystal's structure and ground state.", "The magnetic order is undecided, since the lowest states are too close to rank with confidence.", "Without a U, the gap in r²SCAN of a compound with moments on an open d shell can be several times too narrow."]}, "run_times": {"this_property": ["r²SCAN relaxation in a fixed cell, 5 runs (64 atoms, 75 k-points, spin-polarised): from 64 s (2 steps) to 2.2 min (5 steps) on 16 vCPUs (AMD EPYC), summing to 7.8 min.", "r²SCAN single point with band energies, 3 runs (64 atoms, 75 k-points, bands at 19 k-points, spin-polarised): 59 to 79 s each on 16 vCPUs (AMD EPYC), summing to 3.4 min.", "Together these used 3.0 vCPU-hours."]}}